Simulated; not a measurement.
{"formula": "CaBi4Si3O13", "space_group": "P6_3", "property": "relaxed structure and formation energy", "method": {"name": "r²SCAN", "program": "dft", "known_error": "On oxides and halides in our tests, it missed measured formation enthalpies by 0.07 eV per atom and volumes by 1% on average. Its competing phases and elements may have used any of our builds. Put on one zero, their energies agreed within 0.13 meV per atom in nine of ten, but about one magnetic run in fifty ended in another state."}, "notes": ["The values with spin–orbit coupling rest on a further run, with no atom moved. All the others leave it out. In our tests on four compounds of Pb, formation energies lay 0.12 eV per atom below measured enthalpies on average without the coupling, and 0.03 below with it.", "The hull is built from a list of measured and predicted phases of these elements, in the same method. Most of those were relaxed by a learned potential and then loosely by DFT, which in a few left the potential's cell as it was.", "Without spin–orbit coupling, which lowers free atoms of Tl, Pb, Bi and Po, the cohesive energy is too high.", "A label such as Bi1 counts that element's sites, in the structure's order.", "Our list of phases has no other structure of this formula, so none was compared.", "With spin–orbit coupling a gap in r²SCAN is usually too narrow, so it needn't be nearer the real one than the gap without."], "caution": "Some of these results are doubtful; see the notes after them.", "structure": {"cell": {"a": 9.638, "c": 7.073}, "sites": [["Ca", "2b", "1/3", "2/3", -0.0031], ["Bi", "2b", "1/3", "2/3", 0.4762], ["Bi", "6c", 0.0167, 0.2409, 0.7284], ["Si", "6c", 0.0259, 0.6194, 0.7608], ["O", "2a", 0, 0, 0.1712], ["O", "6c", 0.0759, 0.7428, 0.9411], ["O", "6c", 0.0928, 0.7469, 0.5828], ["O", "6c", 0.1272, 0.5265, 0.7651], ["O", "6c", 0.1649, 0.5032, 0.2512]], "relaxed_in": "r²SCAN", "before_relaxation": {"source": "a guess, made by putting other elements into another crystal's structure, and relaxing or resizing it with learned potentials", "space_group": "P6_3", "cell": {"a": 9.65, "c": 7.058}, "sites": [["Ca", "2b", "1/3", "2/3", 0], ["Bi", "2b", "1/3", "2/3", 0.4816], ["Bi", "6c", 0.0171, 0.2433, 0.7461], ["Si", "6c", 0.026, 0.6208, 0.7592], ["O", "2a", 0, 0, 0.2213], ["O", "6c", 0.079, 0.7464, 0.9384], ["O", "6c", 0.0909, 0.7474, 0.5794], ["O", "6c", 0.1283, 0.5288, 0.7633], ["O", "6c", 0.1641, 0.503, 0.2527]]}}, "values": {"formation_energy_eV_per_atom": -2.292, "energy_above_hull_meV_per_atom": 9, "cohesive_energy_eV_per_atom": 5.25, "band_gap_eV": 3.99, "gap_is_direct": false, "least_direct_gap_eV": 4.13, "density_g_per_cm3": 6.82, "volume_Å3_per_atom": 13.55, "magnetic_order": "none", "formation_energy_with_spin_orbit_eV_per_atom": -2.195, "band_gap_with_spin_orbit_eV": 3.28, "least_direct_gap_with_spin_orbit_eV": 3.38, "dimensions_of_bonding": 3, "is_polar": true, "nearest_neighbours_Å": {"Si–O": 1.62, "Bi–O": 2.23, "Ca–O": 2.4}, "neighbours": {"Ca": "9 O (3 at 2.40, 3 at 2.41 and 3 at 2.94 Å)", "Bi1": "9 O (3 at 2.26, 3 at 2.70 and 3 at 2.89 Å)", "Bi2": "6 O at 2.23 to 2.75 Å [1 more O at 3.12 Å]", "Si": "4 O (2 at 1.62, 1 at 1.64 and 1 at 1.65 Å) [SiO₄ tetrahedron, angles 101 to 113°]", "O1": "3 Bi at 2.28 Å", "O2": "1 Si at 1.64 Å, 2 Bi at 2.26 and 2.52 Å and 1 Ca at 2.94 Å", "O3": "1 Si at 1.65 Å and 3 Bi (1 at 2.23, 1 at 2.75 and 1 at 2.89 Å)", "O4": "1 Si at 1.62 Å, 1 Ca at 2.40 Å and 2 Bi at 2.42 and 2.70 Å", "O5": "1 Si at 1.62 Å, 1 Bi at 2.26 Å and 1 Ca at 2.41 Å"}, "shortest_distances_of_other_pairs_Å": {"Bi–Si": 3.05, "Ca–Si": 3.23, "Ca–Bi": 3.39, "Bi–Bi": 3.89}, "lowest_mixture_of_other_formulas": [{"formula": "Bi4Si3O12", "space_group": "I-43d", "share_of_atoms": 0.693, "formation_energy_eV_per_atom": -2.179, "structure_is_from": "the Materials Project"}, {"formula": "Ca8Si5O18", "space_group": "Pbcn", "share_of_atoms": 0.184, "formation_energy_eV_per_atom": -3.312, "structure_is_from": "the Materials Project"}, {"formula": "Bi12SiO20", "space_group": "I23", "share_of_atoms": 0.123, "formation_energy_eV_per_atom": -1.469, "structure_is_from": "the Materials Project"}], "energy_above_that_mixture_meV_per_atom": 9}, "notes_on_the_results": {"notes": ["DFT reaches this structure both by itself and after a learned potential has taken the relaxation's first steps. No distortion of lower symmetry was looked for, except any that an order of spins or orbitals brings, so the crystal may be unstable against one.", "Through its 9 O, Ca shares faces with 2 Bi, edges with 3 Bi and 3 Si, and corners with 3 Bi and 3 Si. Through its 9 O, Bi1 shares faces with 2 Ca, edges with 3 Bi and 3 Si, and corners with 3 Bi and 3 Si. Through its 6 O, Bi2 shares edges with 1 Ca, 1 Bi and 1 Si, and corners with 1 Ca, 7 Bi (Bi–O–Bi 99 to 122°) and 3 Si. Through its 4 O, Si shares edges with 1 Ca and 2 Bi, and corners with 1 Ca and 4 Bi.", "The formation energy is relative to fcc Ca, rhombohedral Bi, diamond Si and O₂ molecules.", "The relaxed crystal is itself among the listed phases, one built by analogy with a form of CaLa₄Si₃O₁₃.", "No moments survive from a start with parallel spins.", "The band gap is indirect, from a point near k = (0.44, 0.06, 0.39) to M. The least direct gap lies at M. Here k is in the reciprocal axes of the conventional cell.", "Its band edges weren't searched for again with spin–orbit coupling, so its gap with that may be too wide.", "Without spin–orbit coupling, a wide gap in r²SCAN of an oxide of Bi is typically within about 10% of the measured edge of absorption."]}, "run_times": {"relaxation_and_ground_state": ["The learned potential PET-MAD, first guess at the structure, which DFT may not use (42 atoms): 16 s on 4 vCPUs (AMD EPYC).", "r²SCAN single point, 3 runs (42 atoms): from 19 s to 24 s (both of those: 36 k-points, spin-polarised) on 16 vCPUs (AMD EPYC), summing to 64 s.", "r²SCAN single point (42 atoms, 12 k-points): 18 s on 4 vCPUs (AMD EPYC).", "r²SCAN relaxation, 2 runs (42 atoms): 15 s (12 k-points, 7 steps) and 28 s (36 k-points, 6 steps) on 16 vCPUs (AMD EPYC).", "r²SCAN single point with band energies, 3 runs (42 atoms, 36 k-points): from 27 s (bands at 21 k-points) to 46 s (bands at 49 k-points) on 16 vCPUs (AMD EPYC), summing to 1.8 min.", "r²SCAN+SOC single point with band energies (42 atoms, 12 k-points, bands at 11 k-points): 47 s on 16 vCPUs (AMD EPYC).", "Together these used 72 vCPU-minutes."]}}